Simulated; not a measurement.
{"formula": "CsNaZn2Br6", "space_group": "C2/c", "property": "electric field gradients and quadrupole couplings", "method": {"name": "r²SCAN+rVV10", "program": "dft", "known_error": "In our tests on 74 crystals, 83 quadrupole couplings of various elements lay typically 10% from the measured ones, and within 25% four times in five, though small ones can be far off."}, "notes": ["The gradients are for atoms at rest. Vzz is the tensor's principal value of largest size. A coupling is the size of eQVzz/h, for the isotope's tabulated quadrupole moment Q (Stone, IAEA, INDC(NDS)-0833, 2021). A site's number counts its element's sites in the structure's order.", "The remaining notes are on the crystal's structure and ground state.", "The gap of a halide in r²SCAN+rVV10 is typically 25 to 35% too narrow, by our tests."], "caution": "Some of these results are doubtful; see the notes after them.", "values": {"sites": {"Cs": {"Vzz_1e21_V_per_m2": 2.67, "asymmetry": 0.49, "isotope": "133Cs", "quadrupole_coupling_size_MHz": 0.222, "highest_NQR_line_MHz": 0.046}, "Na": {"Vzz_1e21_V_per_m2": -0.42, "asymmetry": 0.62, "isotope": "23Na", "quadrupole_coupling_size_MHz": 1.07, "highest_NQR_line_MHz": 0.567}, "Zn": {"Vzz_1e21_V_per_m2": -6.44, "asymmetry": 0.72, "isotope": "67Zn", "quadrupole_coupling_size_MHz": 19.0, "highest_NQR_line_MHz": 5.27}, "Br1": {"Vzz_1e21_V_per_m2": 26.0, "asymmetry": 0.28, "Vzz_axis": "towards a neighbouring Zn", "isotope": "79Br", "quadrupole_coupling_size_MHz": 194, "highest_NQR_line_MHz": 98.5}, "Br2": {"Vzz_1e21_V_per_m2": 28.6, "asymmetry": 0.13, "Vzz_axis": "towards a neighbouring Zn", "isotope": "79Br", "quadrupole_coupling_size_MHz": 213, "highest_NQR_line_MHz": 107}, "Br3": {"Vzz_1e21_V_per_m2": -16.2, "asymmetry": 0.91, "Vzz_axis": "at 90° to its shortest bond (to Zn)", "isotope": "79Br", "quadrupole_coupling_size_MHz": 121, "highest_NQR_line_MHz": 68.1}}}, "structure": {"cell": {"a": 14.099, "b": 15.663, "c": 6.7, "beta": 99.6}, "sites": [["Cs", "4e", 0, 0.1292, 0.25], ["Na", "4e", 0, 0.5877, 0.25], ["Zn", "8f", 0.2063, 0.4199, 0.159], ["Br", "8f", 0.12, 0.3015, 0.0102], ["Br", "8f", 0.1271, 0.0773, 0.7737], ["Br", "8f", 0.1363, 0.4491, 0.4753]], "relaxed_in": "r²SCAN+rVV10", "starting_structure": "a calculated one from the Alexandria database"}, "ground_state": {"method": "r²SCAN+rVV10", "program": "dft", "energy_above_hull_meV_per_atom": 57, "magnetic_order": "none"}, "notes_on_the_results": {"notes": ["By Löwdin's projections, Br1's p orbital along the axis of Vzz holds 1.75 electrons, and the two across it 1.94 each on average; Br2's p orbital along the axis of Vzz holds 1.72 electrons, and the two across it 1.92 each on average; Br3's p orbital along the axis of Vzz holds 1.95 electrons, and the two across it 1.85 each on average. These counts move charge from anions to cations, so they compare only between sites with like neighbours, and to about 0.03 electron. In our tests an imbalance of under 0.2 electron followed the gradient poorly.", "Where the asymmetry is near 1, Vzz's sign and axis say little."]}, "run_times": {"this_property": ["r²SCAN+rVV10 single point with electric field gradients (20 atoms, 75 k-points): 31 s on 16 vCPUs (Intel Xeon).", "r²SCAN+rVV10 single point (20 atoms, 75 k-points): 39 s on 16 vCPUs (Intel Xeon).", "Together these used 19 vCPU-minutes."]}}